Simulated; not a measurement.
{"formula": "FeTh2Se5", "space_group": "C2/c", "property": "refractive index and optical absorption", "method": {"name": "r²SCAN by independent particles, moved to HSE06's gap, without excitons, local fields, phonons or spin–orbit coupling", "program": "dft", "known_error": "We have no test on magnets, and in our tests on 54 other crystals with direct gaps over 1.2 eV, it missed the refractive index measured below the gap by 3% on average."}, "notes": ["HSE06 can open a false gap in a magnetic chalcogenide, pnictide or intermetallic compound of V, Cr, Fe, Co or Ni that is really a metal, or make a real gap far too wide: in one of our tests three times the measured one.", "The onsets share the error of HSE06's gap. In our tests on 44 magnetic insulators of 3d metals, HSE06 missed the measured gap, mostly an edge of absorption, by 0.7 eV on average, and was usually too wide.", "Coordinates of k are in the reciprocal axes of the conventional cell.", "The remaining notes are on the crystal's structure and ground state.", "r²SCAN can choose the wrong magnetic order, or give one to a crystal that really has none."], "caution": "Some of these results are doubtful; see the notes after them.", "values": {"refractive_index_at_long_wavelengths": 2.92, "electronic_permittivity": 8.5, "refractive_index_at_589_nm": 3.35, "refractive_index_at_589_nm_by_polarisation": {"along b": 3.22, "at 38° from c": 3.34, "at 46° from a": 3.48}, "birefringence_at_long_wavelengths": 0.111, "birefringence_at_589_nm": 0.252, "abbe_number": null, "onset_of_direct_absorption_at_1_per_μm_eV": 2.08, "onset_above_band_gap_eV": 0.16, "onset_of_direct_absorption_at_10_per_μm_eV": 2.65, "direct_absorption_at_589_nm_per_μm": 1.5, "efficiency_of_an_ideal_solar_cell_0.5_μm_thick_by_direct_absorption_percent": 18.7}, "structure": {"cell": {"a": 15.696, "b": 6.742, "c": 7.523, "beta": 97.34}, "sites": [["Fe", "4c", 0.25, 0.25, 0], ["Th", "8f", 0.1067, 0.219, 0.5821], ["Se", "4e", 0, 0.0785, 0.25], ["Se", "8f", 0.0908, 0.3773, 0.9327], ["Se", "8f", 0.2206, 0.0771, 0.312]], "relaxed_in": "r²SCAN", "starting_structure": "a calculated one from the Materials Project"}, "ground_state": {"method": "r²SCAN", "program": "dft", "energy_above_hull_meV_per_atom": 28, "magnetic_order": "antiferromagnetic"}, "notes_on_the_results": {"notes": ["Every transition is moved up by 1.14 eV, which makes the least direct gap 2.06 eV, as in HSE06. The band gap in HSE06 is 1.92 eV, and without phonons nothing is absorbed between the two.", "The transition across r²SCAN's least direct gap, at a point near k = (0.64, 0.2, 0.36), is weak: its Kane energy 2|p|²/m is 0.01 eV, as a mean over polarisations. The first transition at that point whose mean Kane energy is 1 eV or more lies 2.37 eV higher.", "The polarisations' onsets lie close together: their spread, from where one reaches 1 per μm to where all do, is 0.06 eV.", "Up to 9 eV, the mean ε₂, smoothed, has a peak of 11 at 5.0 eV.", "Light of 589 nm lies above the direct gap, so the index there is the real part of a complex one, which we haven't tested and which can change fast with the wavelength. The mean index rises by 0.3166 from 656 to 486 nm, for an Abbe number of 7.4, which doesn't count, since the crystal absorbs at or near those wavelengths.", "Sunlight (AM1.5G) offers 16.4 mA/cm² above the band gap of 1.92 eV, of which a film 500 nm thick on a mirror, with no reflection at its front, absorbs 12.6 by direct transitions. With only the radiative loss of a perfect absorber with that gap, a film's efficiency would be 18.7%. That is as uncertain as the absorption near the edge.", "The shift exceeds the gap that it corrects, so the strength of the absorption near the edge is uncertain. Where that absorption is strong, the index is uncertain too, even at long wavelengths. In a magnet one shift for all transitions is crude, and those within an ion's own shell, which colour many such crystals, are missing.", "The remaining notes are on the crystal's structure and ground state.", "Without a U, the gap in r²SCAN of a compound with moments on an open d shell can be several times too narrow."]}, "run_times": {"this_property": ["HSE06 single point with band energies (16 atoms, 18 k-points, bands at 8 k-points, spin-polarised): 2.2 min on 16 vCPUs (AMD EPYC).", "r²SCAN single point with independent-particle optics, 2 runs (16 atoms, 100 k-points, spin-polarised): 3.8 min (1 k-point for the optics, 82 empty bands) and 2.2 h (131 empty bands) on 16 vCPUs (AMD EPYC).", "Together these used 38 vCPU-hours."]}}